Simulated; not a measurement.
{"formula": "TiVCrMn", "space_group": "P4mm", "property": "optical response and colour of a metal", "method": {"name": "r²SCAN", "program": "dft", "known_error": "In our tests on 21 metals, its reflectance near 633 nm missed the measured one by 4 percentage points in the median, but by 19 to 28 in copper, TiN and AuAl₂, and in an earlier test by 38 in VN."}, "notes": ["The spectrum is that of independent particles, without local fields or spin–orbit coupling. The free electrons' damping isn't calculated, but taken as 0.1 eV. The transitions between bands are smeared by 0.1 eV, and their lifetimes, which would smooth peaks and dips, are left out.", "A reflectance is a flat surface's at normal incidence, and the colour is that of its mirror reflection in daylight. They and ε are means over polarisations. The film is free-standing and has that mean ε, and the sunlight is AM1.5G. The sphere is far smaller than the wavelength, and a value for a range is a mean over photon energy. The dip is the lowest clear local minimum from 390 to 750 nm, and its place is only rough.", "These are the figures of the magnetic order that is given, and can change much with that order. The plasma energy and colour can be far off if the moments are false.", "The lowest plasmon is taken as the first energy at which ε₁ rises through zero with an ε₂ under 2, or under 5 if that zero is sharp. The strongest peak of energy loss can lie far higher. Over 8 eV ε₁ often grazes zero, so the plasmon can be many eV wide, and another zero could have counted. Its energy hasn't been tested against measurement.", "The remaining notes are on the crystal's structure and ground state.", "r²SCAN puts the magnetic metals Cr, Fe and Co too low in energy beside many of their compounds, so one that has been made can seem unstable, most of all where that element is among its competing phases.", "r²SCAN can give a metal moments that are too large, or that the real one lacks, and can choose the wrong order."], "values": {"unscreened_plasma_energy_of_free_electrons_eV": 4.35, "least_unscreened_plasma_energy_over_polarisations_eV": 3.6, "polarisation_of_plasmon_and_onset": "across c", "lowest_plasmon_eV": 9.81, "interband_onset_eV": null, "reflectance_percent": {"450 nm": 50, "550 nm": 46, "633 nm": 45, "650 nm": 46}, "permittivity_at_633_nm": {"ε1": 7.2, "ε2": 16}, "dip_in_reflectance": {"wavelength_nm": 620, "reflectance_percent": 45}, "interband_ε2": {"0.5 eV": 52, "0.75 eV": 39, "1 eV": 27, "1.25 eV": 28, "1.5 eV": 21, "2 eV": 16, "3 eV": 24, "5 eV": 9.7}, "colour_CIELAB": {"L*": 74, "a*": 1, "b*": -4, "C*": 4}, "sunlight_absorbed_by_an_opaque_piece_percent": 45, "daylight_through_a_10_nm_film_percent": 25, "width_of_hyperbolic_range_eV": 0.0, "absorption_of_a_small_sphere_in_water_um2_per_um3": {"400 to 700 nm": 9.6, "700 to 1350 nm": 6.1}, "mean_interband_ε2_from_800_to_2500_nm": 32}, "structure": {"cell": {"a": 3.018, "c": 6.095}, "sites": [["Ti", "1a", 0, 0, 0], ["V", "1a", 0, 0, 0.5051], ["Cr", "1b", 0.5, 0.5, 0.7368], ["Mn", "1b", 0.5, 0.5, 0.2698]], "relaxed_in": "r²SCAN", "starting_structure": "a calculated one from the Alexandria database"}, "ground_state": {"method": "r²SCAN", "program": "dft", "energy_above_hull_meV_per_atom": 51, "magnetic_order": "ferrimagnetic"}, "notes_on_the_results": {"notes": ["The free electrons' plasma energy is 4.35 eV (4.7 across c and 3.6 along c). The plasmon is given for light polarised across c, where the crystal conducts best. That polarisation's ε₁ first rises through zero at 1.22 eV, but with an ε₂ of 22 that is too damped to count as a plasmon. The lowest zero that is sharp, or has little loss, is the plasmon at 9.81 eV.", "Up to 8 eV, the mean ε₂ of the transitions between bands has local peaks of 26 at 3.3 eV and 4.2 at 7.2 eV. For light polarised across c, the ε₂ of the transitions between bands is already over 1 at 0.3 eV, the lowest energy that is looked at, so no onset is given. A clear window, in which it stays under 1 just above the plasmon, is looked for only where the plasmon lies under 5 eV.", "At 633 nm, depending on the polarisation, it reflects 47% across c and 43% along c, a contrast of 4 points.", "The absorption of a small sphere of it in water has no strong, clear peak between 0.5 and 5 eV, but rises to 38 μm² per μm³ by 5 eV. The sphere's plasmon needs ε₁ near −3.5 and a small ε₂.", "From 1.46 eV to 1.84 eV, ε₁ is negative for one polarisation and positive for another, and that is the widest of several such stretches. But to count as hyperbolic it has to be larger in size than ε₂ in both, and no such range is 0.05 eV wide. Within that stretch it comes nearest at 1.63 eV, where ε is 4.2 + 16i across c and −5.7 + 21i along c."]}, "run_times": {"this_property": ["r²SCAN single point with independent-particle optics (4 atoms, 3,872 k-points, 968-point k-mesh for the optics, 67 bands, k·p interpolation between the k-points, spin-polarised): 2.8 min on 4 vCPUs (Intel Xeon)."]}}